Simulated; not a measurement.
{"formula": "Ti2SnS", "space_group": "R3m", "property": "orbital make-up of the electronic states", "method": {"name": "r²SCAN, with Löwdin's projections of the states", "program": "our DFT code", "known_error": "In our tests on 61 crystals, our DFT code and VASP agreed within 0.05 eV on a centre and 1 point on a share nine times in ten, but another choice of orbitals often changes a share by 10 to 60% of itself, and typically moves a centre by 0.1 eV, or by 0.3 for an early metal's d and 0.7 for a metal's p."}, "notes": ["Our DFT code projects the states on free atoms' orbitals, made orthogonal by Löwdin's method, and our own script averages over energy, so counts and shares are approximate.", "A shell's centre is the mean energy of the middle 80% of its filled states, over all its element's atoms, and its marks are the means around their 10% and 90% points. Its count includes its share of the bonds, so a formally empty shell has one too.", "Energies are from the Fermi level, and states are counted down to −17 eV. A shell may have gaps between its marks, so its centre is a mean and needn't be a level. Weight in a distant band can pull a mark far out, and the centre too.", "Densities of states are of both spins, and are converged to about 5%, except beside narrow peaks and in dips. Those at the Fermi level are averaged over about 0.1 eV, so beside a steep edge they take in its tail.", "The rest of the states lies in shells that aren't named, such as most elements' outer s, or in no orbital, as between the atoms. Most metals' empty p shells aren't projected on, so their neighbours' counts and shares take in part of that weight.", "These states are calculated without spin–orbit coupling, which would split Sn 5p."], "caution": "The crystal's structure or ground state is in some doubt; see the notes after the results.", "structure": {"cell": {"a": 3.456, "c": 20.465}, "sites": [["Ti", "3a", 0, 0, 0], ["Ti", "3a", 0, 0, 0.2063], ["Sn", "3a", 0, 0, 0.435], ["S", "3a", 0, 0, 0.6038]], "relaxed_in": "r²SCAN", "starting_structure": "a calculated one from the Alexandria database"}, "values": {"filled_shells": {"Ti 3d": {"electrons_per_atom": 3.1, "centre_eV": -2.31, "lower_mark_eV": -6.9, "upper_mark_eV": -0.3}, "Sn 5s": {"electrons_per_atom": 1.5, "centre_eV": -7.74, "lower_mark_eV": -9.8, "upper_mark_eV": -4.6}, "Sn 5p": {"electrons_per_atom": 2.9, "centre_eV": -2.98, "lower_mark_eV": -6.9, "upper_mark_eV": -1.1}, "S 3p": {"electrons_per_atom": 4.5, "centre_eV": -6.29, "lower_mark_eV": -7.6, "upper_mark_eV": -5.1}}, "states_at_the_fermi_level_per_eV_per_atom": 0.58, "mean_states_per_eV_per_atom_in_ranges_from_the_fermi_level": {"−1.5 to 0 eV": 0.56, "−0.3 to 0 eV": 0.58, "0 to 0.3 eV": 0.7, "0 to 1.5 eV": 1.15}, "shares_at_the_fermi_level_percent": {"Ti 3d": 82, "Sn 5p": 10, "S 3p": 2, "Sn 5s": 1, "the rest": 5}, "states_at_the_fermi_level_per_eV_per_atom_of_its_element": {"Ti 3d": 0.96, "Sn 5s": 0.02, "Sn 5p": 0.23, "S 3p": 0.049}}, "ground_state": {"method": "r²SCAN", "program": "our DFT code", "energy_above_hull_meV_per_atom": 109, "magnetic_order": "antiferromagnetic", "kind_of_order_is_decided_in_this_method": false}, "notes_on_the_results": {"notes": ["Within 1.5 eV of the Fermi level the density of states, per eV and atom and averaged over about 0.1 eV, is highest (1.96) at +1.15 eV. Within 1.5 eV of the Fermi level it is lowest (0.33) at −1.15 eV.", "The remaining notes are on the crystal's structure and ground state.", "The magnetic order is undecided, since the lowest states are too close to rank with confidence. Only some starts reach its moments, and DFT often gives such a metal moments that the real one lacks, so this one's may not be real."]}, "run_times": {"this_property": ["Our DFT code, r²SCAN single point with density of states (8 atoms, 12×12×12 k-mesh, 22×22×22 k-mesh for the density of states, spin-polarised): 3.1 min on 16 vCPUs (AMD EPYC)."]}}